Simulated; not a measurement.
{"series": "added Cl, on Ru(0001), with a quarter layer of O in hcp hollows (2×2)", "what_changes": "the coverage", "about": "These values are gathered from the members' own records, and the series may have further members that aren't given here. A pair of members is compared in the methods that have both. The methods disagree on it if two put it in opposite orders, each by more than any stated margin, and it's otherwise too close to tell if one is within that margin. Signs are counted likewise. A percentage is null where the mean size is within the margin. Agreement between methods doesn't show that they're right.", "quantities": [{"quantity": "the mean energy of 1/2 Cl₂(g) → Cl(surface), in eV", "methods_and_checks": ["r²SCAN+rVV10, on the lowest structures that a search on learned potentials and DFT's relaxations found. A mean or a change counts from the starting surface. RPBE and rev-vdW-DF2 are single points on the r²SCAN+rVV10 structures and lattice, and of those only rev-vdW-DF2 has dispersion. The cell keeps the untreated lattice, so a modified layer can be strained. Energies have no zero-point, thermal or spin–orbit terms, and none is a barrier. Against measurements, r²SCAN+rVV10 overbound atoms on metals by a mean 12% of their bonds (28% for halogens), where RPBE erred by 5%, and its shifts of levels were off by 38%. Both missed our marks."], "members": [{"member": "4.0 per nm², or 1/4 for each (1×1) cell of the unreconstructed face", "note": "Back bonds broken in the cell: 4. Added atoms that lie beneath a neighbour: 0. The starting surface's adsorbed O counts among its own atoms, so an O's hop to another site also breaks back bonds. New bonds among the surface's own atoms: 4 Ru–O.", "r²SCAN+rVV10": -2.37, "RPBE": -1.56, "rev-vdW-DF2": -2.12}, {"member": "7.9 per nm², or 1/2 for each (1×1) cell of the unreconstructed face", "note": "The added atoms lie on the surface, and break none of its back bonds.", "r²SCAN+rVV10": -2.1, "RPBE": -1.25, "rev-vdW-DF2": -1.87}, {"member": "11.9 per nm², or 3/4 for each (1×1) cell of the unreconstructed face", "note": "Back bonds broken in the cell: 15. Added atoms that lie beneath a neighbour: 4. The starting surface's adsorbed O counts among its own atoms, so an O's hop to another site also breaks back bonds. Atoms other than H, N, O, S and halogens that lie over 1.2 Å from the starting places that they best match: 2 Ru (up to 4.5 Å; 2 lifted by over 1.5 Å, and at most 3.1). New bonds among the surface's own atoms: 1 Ru–O.", "r²SCAN+rVV10": -1.45, "RPBE": -0.76, "rev-vdW-DF2": -1.26}, {"member": "15.9 per nm², or 1 for each (1×1) cell of the unreconstructed face", "note": "Back bonds broken in the cell: 26. Added atoms that lie beneath a neighbour: 3. The starting surface's adsorbed O counts among its own atoms, so an O's hop to another site also breaks back bonds. Atoms other than H, N, O, S and halogens that lie over 1.2 Å from the starting places that they best match: 3 Ru (up to 5.8 Å; 3 lifted by over 1.5 Å, and at most 5.6). New bonds among the surface's own atoms: 1 Ru–O.", "r²SCAN+rVV10": -1.21, "RPBE": -0.6, "rev-vdW-DF2": -1.02}], "agreement": {"margin": 0.03, "all methods": {"on_each_member's_sign": {"agree": 4, "disagree": 0}, "on_each_pair's_order": {"agree": 6, "disagree": 0}}, "RPBE against r²SCAN+rVV10": {"on_each_member's_sign": {"agree": 4, "disagree": 0}, "on_each_pair's_order": {"agree": 6, "disagree": 0}, "mean_difference": 0.74, "mean_absolute_difference_as_percent_of_the_mean_size": 41.5, "mean_absolute_difference_in_changes_between_members_as_percent_of_their_mean_size": 20.3}, "rev-vdW-DF2 against r²SCAN+rVV10": {"on_each_member's_sign": {"agree": 4, "disagree": 0}, "on_each_pair's_order": {"agree": 6, "disagree": 0}, "mean_difference": 0.215, "mean_absolute_difference_as_percent_of_the_mean_size": 12.1, "mean_absolute_difference_in_changes_between_members_as_percent_of_their_mean_size": 5.3}}}, {"quantity": "the change of the work function, in eV", "methods_and_checks": [{"for": ["4.0 per nm², or 1/4 for each (1×1) cell of the unreconstructed face", "11.9 per nm², or 3/4 for each (1×1) cell of the unreconstructed face", "15.9 per nm², or 1 for each (1×1) cell of the unreconstructed face"], "about": "r²SCAN+rVV10, on the lowest structures that a search on learned potentials and DFT's relaxations found. A mean or a change counts from the starting surface. RPBE and rev-vdW-DF2 are single points on the r²SCAN+rVV10 structures and lattice, and of those only rev-vdW-DF2 has dispersion. The cell keeps the untreated lattice, so a modified layer can be strained. Energies have no zero-point, thermal or spin–orbit terms, and none is a barrier. Against measurements, r²SCAN+rVV10 overbound atoms on metals by a mean 12% of their bonds (28% for halogens), where RPBE erred by 5%, and its shifts of levels were off by 38%. Both missed our marks. A rebuilt layer's shift of levels depends on the structure that its search ended in, which all the methods share. In 76 such layers a second search moved it by a mean 22% (0.24 eV) in r²SCAN+rVV10, and by up to 2 eV, with a change of sign. It moved 78 plain overlayers' shifts by a mean 4%, and seven of those by 0.05 to 0.5 eV."}, {"for": ["7.9 per nm², or 1/2 for each (1×1) cell of the unreconstructed face"], "about": "r²SCAN+rVV10, on the lowest structures that a search on learned potentials and DFT's relaxations found. A mean or a change counts from the starting surface. RPBE and rev-vdW-DF2 are single points on the r²SCAN+rVV10 structures and lattice, and of those only rev-vdW-DF2 has dispersion. The cell keeps the untreated lattice, so a modified layer can be strained. Energies have no zero-point, thermal or spin–orbit terms, and none is a barrier. Against measurements, r²SCAN+rVV10 overbound atoms on metals by a mean 12% of their bonds (28% for halogens), where RPBE erred by 5%, and its shifts of levels were off by 38%. Both missed our marks."}], "members": [{"member": "4.0 per nm², or 1/4 for each (1×1) cell of the unreconstructed face", "r²SCAN+rVV10": 0.03, "RPBE": 0.02, "rev-vdW-DF2": -0.09}, {"member": "7.9 per nm², or 1/2 for each (1×1) cell of the unreconstructed face", "r²SCAN+rVV10": 0.82, "RPBE": 0.76, "rev-vdW-DF2": 0.62}, {"member": "11.9 per nm², or 3/4 for each (1×1) cell of the unreconstructed face", "r²SCAN+rVV10": 1.32, "RPBE": 1.25, "rev-vdW-DF2": 1.05}, {"member": "15.9 per nm², or 1 for each (1×1) cell of the unreconstructed face", "r²SCAN+rVV10": 1.07, "RPBE": 1.13, "rev-vdW-DF2": 0.93}], "agreement": {"margin": 0.03, "all methods": {"on_each_member's_sign": {"agree": 3, "disagree": 0, "too_close_to_tell": 1}, "on_each_pair's_order": {"agree": 6, "disagree": 0}}, "RPBE against r²SCAN+rVV10": {"on_each_member's_sign": {"agree": 3, "disagree": 0, "too_close_to_tell": 1}, "on_each_pair's_order": {"agree": 6, "disagree": 0}, "mean_difference": -0.02, "mean_absolute_difference_as_percent_of_the_mean_size": 6.2, "mean_absolute_difference_in_changes_between_members_as_percent_of_their_mean_size": 10.7}, "rev-vdW-DF2 against r²SCAN+rVV10": {"on_each_member's_sign": {"agree": 3, "disagree": 0, "too_close_to_tell": 1}, "on_each_pair's_order": {"agree": 6, "disagree": 0}, "mean_difference": -0.182, "mean_absolute_difference_as_percent_of_the_mean_size": 22.5, "mean_absolute_difference_in_changes_between_members_as_percent_of_their_mean_size": 12.4}}}, {"quantity": "the energy to take off RuO₂Cl₂(g), in eV", "methods_and_checks": ["r²SCAN+rVV10. Each value is one local removal from the lowest structure that a search found, with ligands from within 5 Å. What stays behind was only relaxed, so a value is an upper bound, and can jump by several eV between members with the atom that was within reach and how well its hole heals. All the methods share those structures, so their agreement doesn't make such a jump a trend in etching. None has been checked against a measurement. RPBE and rev-vdW-DF2 are single points on the r²SCAN+rVV10 structures and lattice, and of those only rev-vdW-DF2 has dispersion. The cell keeps the untreated lattice, so a modified layer can be strained. Energies have no zero-point, thermal or spin–orbit terms, and none is a barrier."], "members": [{"member": "4.0 per nm², or 1/4 for each (1×1) cell of the unreconstructed face", "note": "Bonds cut: 9 Ru–Ru, 6 Ru–Cl and 5 Ru–O. It had 1 of its 4 ligands, and took 3 from other atoms.", "r²SCAN+rVV10": 9.42, "RPBE": 5.87, "rev-vdW-DF2": 8.48}, {"member": "7.9 per nm², or 1/2 for each (1×1) cell of the unreconstructed face", "note": "Bonds cut: 9 Ru–Ru, 5 Ru–O and 3 Ru–Cl. It had 2 of its 4 ligands, and took 2 from other atoms.", "r²SCAN+rVV10": 6.73, "RPBE": 2.87, "rev-vdW-DF2": 6.05}, {"member": "11.9 per nm², or 3/4 for each (1×1) cell of the unreconstructed face", "note": "Bonds cut: 1 Ru–Ru, 5 Ru–Cl and 6 Ru–O. It had 3 of its 4 ligands, but by the net change it left 1 of those behind, and took 2 from other atoms.", "r²SCAN+rVV10": 3.94, "RPBE": 1.14, "rev-vdW-DF2": 3.27}, {"member": "15.9 per nm², or 1 for each (1×1) cell of the unreconstructed face", "note": "Bonds cut: 4 Ru–Cl and 5 Ru–O. It had 3 of its 4 ligands, and took 1 from other atoms.", "r²SCAN+rVV10": 4.33, "RPBE": 0.94, "rev-vdW-DF2": 3.46}], "agreement": {"margin": 0.03, "all methods": {"on_each_member's_sign": {"agree": 4, "disagree": 0}, "on_each_pair's_order": {"agree": 5, "disagree": 1}}, "RPBE against r²SCAN+rVV10": {"on_each_member's_sign": {"agree": 4, "disagree": 0}, "on_each_pair's_order": {"agree": 5, "disagree": 1}, "mean_difference": -3.4, "mean_absolute_difference_as_percent_of_the_mean_size": 55.7, "mean_absolute_difference_in_changes_between_members_as_percent_of_their_mean_size": 17.7}, "rev-vdW-DF2 against r²SCAN+rVV10": {"on_each_member's_sign": {"agree": 4, "disagree": 0}, "on_each_pair's_order": {"agree": 6, "disagree": 0}, "mean_difference": -0.79, "mean_absolute_difference_as_percent_of_the_mean_size": 12.9, "mean_absolute_difference_in_changes_between_members_as_percent_of_their_mean_size": 5.3}}}, {"quantity": "the energy to take off RuCl(g), in eV", "methods_and_checks": ["r²SCAN+rVV10. Each value is one local removal from the lowest structure that a search found, with ligands from within 5 Å. What stays behind was only relaxed, so a value is an upper bound, and can jump by several eV between members with the atom that was within reach and how well its hole heals. All the methods share those structures, so their agreement doesn't make such a jump a trend in etching. None has been checked against a measurement. RPBE and rev-vdW-DF2 are single points on the r²SCAN+rVV10 structures and lattice, and of those only rev-vdW-DF2 has dispersion. The cell keeps the untreated lattice, so a modified layer can be strained. Energies have no zero-point, thermal or spin–orbit terms, and none is a barrier."], "members": [{"member": "7.9 per nm², or 1/2 for each (1×1) cell of the unreconstructed face", "note": "Bonds cut: 9 Ru–Ru. It had 1 of its 1 ligand already.", "r²SCAN+rVV10": 6.51, "RPBE": 4.8, "rev-vdW-DF2": 6.86}, {"member": "11.9 per nm², or 3/4 for each (1×1) cell of the unreconstructed face", "note": "Bonds cut: 1 Ru–Ru, 4 Ru–Cl and 1 Ru–O. It had 1 of its 1 ligand already.", "r²SCAN+rVV10": 5.29, "RPBE": 4.21, "rev-vdW-DF2": 5.55}], "agreement": {"margin": 0.03, "all methods": {"on_each_member's_sign": {"agree": 2, "disagree": 0}, "on_each_pair's_order": {"agree": 1, "disagree": 0}}, "RPBE against r²SCAN+rVV10": {"on_each_member's_sign": {"agree": 2, "disagree": 0}, "on_each_pair's_order": {"agree": 1, "disagree": 0}, "mean_difference": -1.4, "mean_absolute_difference_as_percent_of_the_mean_size": 23.6, "mean_absolute_difference_in_changes_between_members_as_percent_of_their_mean_size": 51.6}, "rev-vdW-DF2 against r²SCAN+rVV10": {"on_each_member's_sign": {"agree": 2, "disagree": 0}, "on_each_pair's_order": {"agree": 1, "disagree": 0}, "mean_difference": 0.305, "mean_absolute_difference_as_percent_of_the_mean_size": 5.2, "mean_absolute_difference_in_changes_between_members_as_percent_of_their_mean_size": 7.4}}}, {"quantity": "the energy to take off RuOCl₄(g), in eV", "methods_and_checks": ["r²SCAN+rVV10. Each value is one local removal from the lowest structure that a search found, with ligands from within 5 Å. What stays behind was only relaxed, so a value is an upper bound, and can jump by several eV between members with the atom that was within reach and how well its hole heals. All the methods share those structures, so their agreement doesn't make such a jump a trend in etching. None has been checked against a measurement. RPBE and rev-vdW-DF2 are single points on the r²SCAN+rVV10 structures and lattice, and of those only rev-vdW-DF2 has dispersion. The cell keeps the untreated lattice, so a modified layer can be strained. Energies have no zero-point, thermal or spin–orbit terms, and none is a barrier."], "members": [{"member": "7.9 per nm², or 1/2 for each (1×1) cell of the unreconstructed face", "note": "Bonds cut: 9 Ru–Ru, 5 Ru–Cl and 3 Ru–O. It had 1 of its 5 ligands, and took 4 from other atoms.", "r²SCAN+rVV10": 8.27, "RPBE": 3.97, "rev-vdW-DF2": 7.47}, {"member": "11.9 per nm², or 3/4 for each (1×1) cell of the unreconstructed face", "note": "Bonds cut: 1 Ru–Ru, 5 Ru–Cl and 3 Ru–O. It had 5 of its 5 ligands, but by the net change it left 1 of those behind, and took 1 from other atoms. Its own record lists a doubt.", "r²SCAN+rVV10": 3.4, "RPBE": 0.69, "rev-vdW-DF2": 2.83}, {"member": "15.9 per nm², or 1 for each (1×1) cell of the unreconstructed face", "note": "Bonds cut: 1 Ru–Ru, 3 Ru–Cl and 1 Ru–O. It had 5 of its 5 ligands, but by the net change it left 1 of those behind, and took 1 from other atoms.", "r²SCAN+rVV10": 3.37, "RPBE": 1.42, "rev-vdW-DF2": 2.83}], "agreement": {"margin": 0.03, "all methods": {"on_each_member's_sign": {"agree": 3, "disagree": 0}, "on_each_pair's_order": {"agree": 2, "disagree": 0, "too_close_to_tell": 1}}, "RPBE against r²SCAN+rVV10": {"on_each_member's_sign": {"agree": 3, "disagree": 0}, "on_each_pair's_order": {"agree": 2, "disagree": 0, "too_close_to_tell": 1}, "mean_difference": -2.99, "mean_absolute_difference_as_percent_of_the_mean_size": 59.6, "mean_absolute_difference_in_changes_between_members_as_percent_of_their_mean_size": 48.0}, "rev-vdW-DF2 against r²SCAN+rVV10": {"on_each_member's_sign": {"agree": 3, "disagree": 0}, "on_each_pair's_order": {"agree": 2, "disagree": 0, "too_close_to_tell": 1}, "mean_difference": -0.637, "mean_absolute_difference_as_percent_of_the_mean_size": 12.7, "mean_absolute_difference_in_changes_between_members_as_percent_of_their_mean_size": 5.3}}}]}